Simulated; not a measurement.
{"formula": "LiSmSn", "space_group": "P6_3mc", "property": "orbital make-up of the electronic states", "method": {"name": "r²SCAN, with Löwdin's projections of the states", "program": "our DFT code", "known_error": "In our tests on 61 crystals, our DFT code and VASP agreed within 0.05 eV on a centre and 1 point on a share nine times in ten, but another choice of orbitals often changes a share by 10 to 60% of itself, and typically moves a centre by 0.1 eV, or by 0.3 for an early metal's d and 0.7 for a metal's p."}, "notes": ["Our DFT code projects the states on free atoms' orbitals, made orthogonal by Löwdin's method, and our own script averages over energy, so counts and shares are approximate.", "A shell's centre is the mean energy of the middle 80% of its filled states, over all its element's atoms, and its marks are the means around their 10% and 90% points. Its count includes its share of the bonds, so a formally empty shell has one too.", "Energies are from the Fermi level, and states are counted down to −17 eV. A shell may have gaps between its marks, so its centre is a mean and needn't be a level. Weight in a distant band can pull a mark far out, and the centre too.", "Densities of states are of both spins, and are converged to about 5%, except beside narrow peaks and in dips. Those at the Fermi level are averaged over about 0.1 eV, so beside a steep edge they take in its tail.", "The rest of the states lies in shells that aren't named, such as most elements' outer s, or in no orbital, as between the atoms. Most metals' empty p shells aren't projected on, so their neighbours' counts and shares take in part of that weight.", "The d shell of Sm is wide enough to take in part of the neighbours' states, so its weight in the filled states and at the Fermi level can be too high.", "These states are calculated without spin–orbit coupling, which would split Sn 5p.", "The remaining notes are on the crystal's structure and ground state.", "Sm is calculated as trivalent, with its 4f electrons held in the core, so their moment and levels are left out. Its PAW file is pslibrary's, regenerated with an added f projector that was set by agreement with VASP.", "The ground state's values with spin–orbit coupling are our DFT code's without it, plus the changes that VASP finds in r²SCAN, since our DFT code can't add it with our PAW files that hold 4f electrons in the core."], "caution": "The crystal's structure or ground state is in some doubt; see the notes after the results.", "values": {"filled_shells": {"Sm 5d": {"electrons_per_atom": 2.1, "centre_eV": -1.68, "lower_mark_eV": -5.5, "upper_mark_eV": -0.5}, "Sn 5s": {"electrons_per_atom": 1.4, "centre_eV": -7.06, "lower_mark_eV": -7.6, "upper_mark_eV": -6.0}, "Sn 5p": {"electrons_per_atom": 3.5, "centre_eV": -1.62, "lower_mark_eV": -2.9, "upper_mark_eV": -0.7}}, "states_at_the_fermi_level_per_eV_per_atom": 0.17, "mean_states_per_eV_per_atom_in_ranges_from_the_fermi_level": {"−1.5 to 0 eV": 0.68, "−0.3 to 0 eV": 0.16, "0 to 0.3 eV": 0.22, "0 to 1.5 eV": 0.39}, "shares_at_the_fermi_level_percent": {"Sm 5d": 77, "Sn 5p": 16, "the rest": 6}, "states_at_the_fermi_level_per_eV_per_atom_of_its_element": {"Sm 5d": 0.39, "Sn 5s": 0.002, "Sn 5p": 0.081}}, "structure": {"cell": {"a": 9.435, "c": 7.582}, "sites": [["Li", "2b", "1/3", "2/3", 0], ["Li", "6c", 0.1668, 0.8332, 0.3858], ["Sm", "2a", 0, 0, 0.1746], ["Sm", "6c", 0.4889, 0.5111, 0.6801], ["Sn", "2b", "1/3", "2/3", 0.4134], ["Sn", "6c", 0.1667, 0.8333, 0.9445]], "relaxed_in": "r²SCAN", "starting_structure": "a calculated one from the Materials Project"}, "ground_state": {"method": "r²SCAN", "program": "our DFT code", "energy_above_hull_meV_per_atom": 0, "magnetic_order_without_4f_moments": "none"}, "notes_on_the_results": {"notes": ["Within 1.5 eV of the Fermi level the density of states, per eV and atom and averaged over about 0.1 eV, is highest (1.29) at −1.00 eV. It stays above half of that from −1.78 to −0.73 eV, which reaches beyond those 1.5 eV. Within 1.5 eV of the Fermi level it is lowest (0.15) at −0.10 eV.", "The remaining notes are on the crystal's structure and ground state.", "Learned potentials relaxed some other structures of this formula and put them higher, and DFT didn't calculate them, so one may still be lower."]}, "run_times": {"this_property": ["Our DFT code, r²SCAN single point with density of states (24 atoms, 5×5×5 k-mesh, 576-point k-mesh for the density of states): 98 s on 16 vCPUs (AMD EPYC)."]}}